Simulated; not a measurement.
{"formula": "Zn2FeTaO6", "space_group": "P2_1/m", "property": "refractive index and optical absorption", "method": {"name": "r²SCAN+U by independent particles, moved to HSE06's gap, without excitons, local fields, phonons or spin–orbit coupling", "program": "dft", "known_error": "We have no test on magnets, and in our tests on 54 other crystals with direct gaps over 1.2 eV, it missed the refractive index measured below the gap by 3% on average."}, "notes": ["In a magnet one shift for all transitions is crude, and those within an ion's own shell, which colour many such crystals, are missing.", "The onsets share the error of HSE06's gap. In our tests on 44 magnetic insulators of 3d metals, HSE06 missed the measured gap, mostly an edge of absorption, by 0.7 eV on average, and was usually too wide.", "The remaining notes are on the crystal's structure and ground state.", "In our tests on oxides, the gap in r²SCAN with a U missed measured ones by 0.5 eV on average, and was about as often too wide as too narrow.", "r²SCAN+U can choose the wrong magnetic order, or give one to a crystal that really has none."], "values": {"refractive_index_at_long_wavelengths": 2.22, "electronic_permittivity": 4.93, "refractive_index_at_589_nm": 2.3, "refractive_index_at_589_nm_by_polarisation": {"along b": 2.26, "at 31° from a": 2.31, "at 31° from c": 2.33}, "birefringence_at_long_wavelengths": 0.055, "birefringence_at_589_nm": 0.062, "abbe_number": 20, "onset_of_direct_absorption_at_1_per_μm_eV": 3.88, "onset_above_band_gap_eV": 0.12, "onset_of_direct_absorption_at_10_per_μm_eV": 3.99, "direct_absorption_at_589_nm_per_μm": 0, "efficiency_of_an_ideal_solar_cell_0.5_μm_thick_by_direct_absorption_percent": 0.2}, "structure": {"cell": {"a": 5.191, "b": 7.609, "c": 5.28, "beta": 90.75}, "sites": [["Zn", "2e", 0.0044, 0.25, 0.4523], ["Zn", "2e", 0.516, 0.25, 0.9819], ["Fe", "2a", 0, 0, 0], ["Ta", "2d", 0.5, 0, 0.5], ["O", "2e", 0.6239, 0.25, 0.5659], ["O", "2e", 0.8852, 0.25, 0.0786], ["O", "4f", 0.1793, 0.0656, 0.6719], ["O", "4f", 0.3337, 0.0646, 0.1788]], "relaxed_in": "r²SCAN+U (U = 2.5 eV on Fe)", "starting_structure": "a calculated one from the Alexandria database"}, "ground_state": {"method": "r²SCAN+U", "program": "dft", "energy_above_hull_meV_per_atom": 85, "magnetic_order": "antiferromagnetic"}, "notes_on_the_results": {"notes": ["Every transition is moved up by 1.04 eV, which makes the least direct gap 3.78 eV, as in HSE06. The band gap in HSE06 is 3.75 eV, and without phonons nothing is absorbed between the two.", "The transition across r²SCAN+U's least direct gap is weak: its Kane energy 2|p|²/m is 0.03 eV, as a mean over polarisations. Several states lie at each end, and the Kane energy is summed over those at one end. The first transition at that point whose mean Kane energy is 1 eV or more lies 0.93 eV higher.", "The polarisations' onsets lie close together: their spread, from where one reaches 1 per μm to where all do, is 0.06 eV.", "Up to 11 eV, the mean ε₂, smoothed by 0.1 eV, has peaks of 1.8 at 4.1 eV, 4.7 at 4.8 eV and 6.7 at 6.3 eV."]}, "run_times": {"this_property": ["HSE06 single point with band energies (40 atoms, 16 k-points, bands at 7 k-points, spin-polarised): 2.0 min on 16 vCPUs (AMD EPYC).", "r²SCAN+U single point with independent-particle optics (40 atoms, 96 k-points, 48-point k-mesh for the optics, 318 bands, k·p interpolation between the k-points, spin-polarised): 2.5 min on 16 vCPUs (AMD EPYC).", "r²SCAN+U single point with independent-particle optics (40 atoms, 96 k-points, 1 k-point for the optics, 97 empty bands, spin-polarised): 69 s on 16 vCPUs (AMD EPYC).", "Together these used 90 vCPU-minutes."]}}